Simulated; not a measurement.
{"material": "amorphous Fe₅₆Co₂₀B₁₆P₈", "nominal_atomic_percent": {"B": 16.0, "Co": 20.0, "Fe": 56.0, "P": 8.0}, "how_its_cells_were_made": "The learned potential PET-OMat-S 1.0 cooled 4 melts of about 100 atoms (starting temperature 2500 to 2700 K) at 70 to 75 K/ps, with its pressure corrected to DFT's, to 45% of their starting temperature, and then to 300 K in a few ps. VASP, in r²SCAN at one k-point, with collinear spin from a ferromagnetic start, then relaxed each glass's atoms and volume at 0 K. So fast a quench leaves more disorder than a real glass has, and the composition may really crystallise or unmix.", "cell": "Number 3 of 4. One cell's values scatter about the glass's.", "atoms_in_the_cell": {"B": 16, "Co": 20, "Fe": 56, "P": 8}, "structure": {"method": "A learned potential's quench, relaxed in r²SCAN by VASP.", "cubic_cell_side_angstrom": 10.197, "positions_angstrom": {"B": [[8.82, 10.12, 4.2], [3.69, 8.47, 2.48], [4.58, 5.63, 6.33], [9.81, 4.94, 6.39], [5.92, 9.01, 4.6], [1.02, 4.15, 7.17], [1.08, 5.25, 3.49], [0.05, 1.03, 6.5], [7.99, 9.45, 10.12], [1.92, 8.05, 5.04], [9.33, 5.56, 9.37], [8.68, 4.53, 2.43], [9.02, 0.32, 9.15], [1.91, 2.55, 4.51], [0.72, 7.95, 6.54], [8.88, 1.6, 3.7]], "Co": [[2.12, 9.51, 3.44], [3.34, 6.04, 4.89], [2.59, 4.03, 3.22], [1.76, 2.26, 6.65], [4.68, 10.13, 3.38], [1.36, 8.45, 8.47], [4.17, 3.75, 1.39], [7.47, 5.96, 3.34], [8.98, 7.68, 8.91], [9.92, 6.39, 2.58], [5.52, 0.57, 5.78], [7.7, 3.26, 4.03], [9.96, 4.27, 0.71], [9.79, 1.97, 0.07], [3.23, 1.02, 5.08], [3.8, 4.53, 9.44], [10.07, 8.56, 4.63], [5.01, 2.52, 3.68], [1.48, 4.32, 5.29], [4.23, 6.79, 1.07]], "Fe": [[8.21, 2.56, 1.8], [6.42, 4.12, 2.14], [0.8, 6.43, 5.21], [0.58, 0.91, 4.36], [7.27, 9.94, 8.1], [2.14, 8.27, 0.99], [5.1, 0.43, 9.26], [8.49, 7.99, 1.24], [3.15, 1.93, 10.17], [5.86, 5.29, 10.16], [3.84, 8.78, 5.09], [0.91, 0.96, 8.49], [5.28, 8.87, 7.19], [1.56, 9.81, 6.14], [7.88, 3.97, 6.54], [7.81, 8.31, 3.53], [8.72, 6.78, 6.03], [6.24, 9.41, 1.39], [8.02, 1.3, 5.76], [0.18, 3.1, 3.06], [9.5, 9.44, 7.2], [8.08, 5.7, 0.79], [5.15, 7.4, 3.41], [5.95, 7.04, 5.63], [5.8, 4.87, 4.72], [2.24, 7.05, 3.09], [0.02, 9.38, 0.07], [8.84, 1.82, 7.88], [7.63, 3.64, 9.49], [1.18, 0.68, 1.49], [7.57, 5.69, 8.27], [9.63, 3.92, 8.25], [5.5, 1.63, 1.53], [9.84, 2.83, 5.54], [5.6, 4.29, 7.54], [2.95, 1.7, 2.77], [2.13, 5.43, 1.26], [4.95, 6.53, 8.21], [6.51, 7.93, 9.62], [6.43, 1.99, 7.76], [6.9, 0.66, 3.61], [7.36, 1.27, 10.11], [2.54, 6.48, 9.25], [7.61, 9.15, 5.69], [2.98, 7.48, 6.93], [3.84, 2.43, 7.8], [3.33, 0.04, 7.56], [3.77, 10.08, 1.25], [2.91, 4.93, 7.28], [3.79, 3.54, 5.5], [0.38, 6.77, 0.25], [1.64, 3.72, 9.16], [4.05, 8.42, 9.39], [0.48, 6.23, 7.83], [8.69, 0.17, 1.91], [9.29, 4.97, 4.41]], "P": [[2.37, 10.0, 9.72], [4.38, 5.25, 3.0], [5.37, 2.86, 9.7], [6.45, 7.04, 1.61], [7.26, 7.71, 7.42], [0.25, 8.59, 2.35], [6.09, 2.76, 5.62], [1.68, 3.09, 1.25]]}}, "density": {"method": "The volume that VASP's r²SCAN gave after the learned potential's quench.", "known_error": "Against 31 measured amorphous metals it was 3% high on average, and its root-mean-square error in a change was 9%.", "g_per_cm3": 7.4}}